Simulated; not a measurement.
{"formula": "SrRhInSn", "space_group": "R3m", "property": "plasma frequency and Fermi velocity", "method": {"name": "r²SCAN", "program": "The DFT code and BoltzTraP2 26.3.1", "known_error": "In our tests on 28 metals, its plasma frequencies missed the measured ones by 13% in the median and were mostly too high, most of all in the magnets Fe and FeSn, at 1.7 and 2.6 times the measured."}, "notes": ["BoltzTraP2 interpolated the bands from 208 irreducible k-points. The sums over the Fermi surface are at 300 K, without spin–orbit coupling. The plasma frequency is Drude's, unscreened. All electrons are taken to have one mean free path λ, which isn't calculated. Correlations that make electrons heavier are left out."], "values": {"plasma_frequency_eV": 4.65, "rms_fermi_velocity_1e5_m_per_s": 6.51, "resistivity_times_mean_free_path_1e-16_ohm_m2": 15.2, "lowest_plasma_frequency_eV": 3.95, "highest_plasma_frequency_eV": 4.97, "resistivity_times_mean_free_path_along_best_axis_1e-16_ohm_m2": 13.8, "resistivity_times_mean_free_path_along_worst_axis_1e-16_ohm_m2": 19.2}, "structure": {"cell": {"a": 4.595, "c": 17.294}, "sites": [["Sr", "3a", 0, 0, 0], ["Rh", "3a", 0, 0, 0.1783], ["In", "3a", 0, 0, 0.5464], ["Sn", "3a", 0, 0, 0.7946]], "relaxed_in": "r²SCAN", "starting_structure": "a calculated one from the Alexandria database"}, "ground_state": {"method": "r²SCAN", "program": "dft", "energy_above_hull_meV_per_atom": 101, "magnetic_order": "none"}, "notes_on_the_results": {"notes": ["The plasma frequency is 4.97 eV in the ab plane and 3.95 along c, with a root mean square of 4.65. On their own k-mesh, these sums have 0.52 states per eV and atom at the Fermi level.", "The resistivity times λ is 13.8 × 10⁻¹⁶ Ω m² in the ab plane and 19.2 along c, with a harmonic mean of 15.2."]}, "run_times": {"this_property": ["r²SCAN single point with band energies, 3 runs (4 atoms, 500 k-points): from 12 s (bands at 80 k-points) to 26 s (bands at 320 k-points) on 4 vCPUs (AMD EPYC), summing to 52 s.", "BoltzTraP2, band interpolation and Boltzmann transport, 2 runs (4 atoms, 3 bands): 7 s (80 irreducible k-points) and 7 s (208 irreducible k-points) on 4 vCPUs (Intel Xeon).", "Together these used 4.4 vCPU-minutes."]}}